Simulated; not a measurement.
{"formula": "BaLaCu2Si2", "space_group": "P-3m1", "property": "relaxed structure and formation energy", "method": {"name": "r²SCAN", "program": "dft", "known_error": "On alloys and other crystals with few anions or none in our tests, it missed measured formation enthalpies by 0.05 eV per atom and volumes by 1.5% on average. Its competing phases and elements may have used any of our builds. Put on one zero, their energies agreed within 0.13 meV per atom in nine of ten, but about one magnetic run in fifty ended in another state."}, "notes": ["A learned potential took the relaxation's first steps, and DFT finished it. No distortion of lower symmetry was looked for, except any that an order of spins or orbitals brings, so the crystal may be unstable against one.", "The hull is built from a list of measured and predicted phases of these elements, in the same method. Most of those were relaxed by a learned potential and then loosely by DFT, which in a few left the potential's cell as it was.", "In our tests the cohesive energies of 22 transition metals missed by 0.4 eV per atom on average, and a compound carries its elements' errors in proportion.", "The states at the Fermi level are averaged over about 0.1 eV.", "Our list of phases has no other structure of this formula, so none was compared."], "structure": {"cell": {"a": 4.188, "c": 9.225}, "sites": [["Ba", "1a", 0, 0, 0], ["La", "1b", 0, 0, 0.5], ["Cu", "2d", "1/3", "2/3", 0.2703], ["Si", "2d", "1/3", "2/3", 0.7288]], "relaxed_in": "r²SCAN", "before_relaxation": {"source": "a calculated one from the Alexandria database", "space_group": "P-3m1", "cell": {"a": 4.22, "c": 9.163}, "sites": [["Ba", "1a", 0, 0, 0], ["La", "1b", 0, 0, 0.5], ["Cu", "2d", "1/3", "2/3", 0.2712], ["Si", "2d", "1/3", "2/3", 0.7268]]}}, "values": {"formation_energy_eV_per_atom": -0.501, "energy_above_hull_meV_per_atom": 39, "cohesive_energy_eV_per_atom": 4.35, "band_gap_eV": 0.0, "states_at_fermi_level_per_eV_per_atom": 0.34, "unenhanced_sommerfeld_coefficient_mJ_per_K2_per_mol_of_atoms": 0.8, "density_g_per_cm3": 5.45, "volume_Å3_per_atom": 23.35, "magnetic_order": "none", "dimensions_of_bonding": 3, "is_polar": false, "nearest_neighbours_Å": {"Cu–Si": 2.42, "La–Si": 3.21, "Ba–Cu": 3.47}, "neighbours": {"Ba": "6 Cu at 3.47 Å, 6 Si at 3.48 Å and 6 Ba at 4.19 Å", "La": "6 Si at 3.21 Å and 6 Cu at 3.21 Å", "Cu": "3 Si at 2.42 Å, 3 La at 3.21 Å and 3 Ba at 3.47 Å", "Si": "3 Cu at 2.42 Å, 3 La at 3.21 Å and 3 Ba at 3.48 Å"}, "lowest_mixture_of_other_formulas": [{"formula": "La3Cu4Si4", "space_group": "Immm", "share_of_atoms": 0.388, "formation_energy_eV_per_atom": -0.652, "structure_is_from": "Alexandria"}, {"formula": "LaCu2Si2", "space_group": "I4/mmm", "share_of_atoms": 0.272, "formation_energy_eV_per_atom": -0.615, "structure_is_from": "the Materials Project"}, {"formula": "Ba2Si", "space_group": "Pnma", "share_of_atoms": 0.25, "formation_energy_eV_per_atom": -0.448, "structure_is_from": "the Materials Project"}, {"formula": "LaCu13", "space_group": "Fm-3c", "share_of_atoms": 0.09, "formation_energy_eV_per_atom": -0.077, "structure_is_from": "the Materials Project"}], "energy_above_that_mixture_meV_per_atom": 39}, "notes_on_the_results": {"notes": ["The formation energy is relative to bcc Ba, double hcp La, fcc Cu and diamond Si.", "No lower state came from starting with parallel spins."]}, "run_times": {"relaxation_and_ground_state": ["The learned potential PET-MAD, first guess at the structure, which DFT may not use (6 atoms): 11 s on 4 vCPUs (AMD EPYC).", "r²SCAN single point, 5 runs (6 atoms): from 6 s (243 k-points, light settings) to 14 s (882 k-points) on 4 vCPUs (AMD EPYC), summing to 44 s.", "r²SCAN relaxation (6 atoms, 375 k-points, 6 steps): 17 s on 4 vCPUs (AMD EPYC).", "r²SCAN single point with band energies (6 atoms, 450 k-points, bands at 192 k-points): 21 s on 4 vCPUs (AMD EPYC).", "Together these used 6.2 vCPU-minutes."]}}